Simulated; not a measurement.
{"formula": "YMg2", "space_group": "Pnma", "property": "plasma frequency and Fermi velocity", "method": {"name": "r²SCAN", "program": "The DFT code and BoltzTraP2 26.3.1", "known_error": "In our tests on 28 metals, its plasma frequencies missed the measured ones by 13% in the median and were mostly too high, most of all in the magnets Fe and FeSn, at 1.7 and 2.6 times the measured."}, "notes": ["BoltzTraP2 interpolated the bands from 792 irreducible k-points. The sums over the Fermi surface are at 300 K, without spin–orbit coupling. The plasma frequency is Drude's, unscreened. All electrons are taken to have one mean free path λ, which isn't calculated. Correlations that make electrons heavier are left out."], "values": {"plasma_frequency_eV": 3.06, "rms_fermi_velocity_1e5_m_per_s": 3.7, "resistivity_times_mean_free_path_1e-16_ohm_m2": 21.3, "lowest_plasma_frequency_eV": 3.03, "highest_plasma_frequency_eV": 3.11, "resistivity_times_mean_free_path_along_best_axis_1e-16_ohm_m2": 19.7, "resistivity_times_mean_free_path_along_worst_axis_1e-16_ohm_m2": 22.5}, "structure": {"cell": {"a": 6.428, "b": 5.109, "c": 9.434}, "sites": [["Y", "4c", 0.176, 0.25, 0.0779], ["Mg", "4c", 0.0399, 0.25, 0.7333], ["Mg", "4c", 0.1707, 0.25, 0.4116]], "relaxed_in": "r²SCAN", "starting_structure": "a calculated one from the Alexandria database"}, "ground_state": {"method": "r²SCAN", "program": "dft", "energy_above_hull_meV_per_atom": 28, "magnetic_order": "none"}, "notes_on_the_results": {"notes": ["The plasma frequency is 3.11 eV along a, 3.06 along b and 3.03 along c, with a root mean square of 3.06. On their own k-mesh, these sums have 0.68 states per eV and atom at the Fermi level.", "The resistivity times λ is 19.7 × 10⁻¹⁶ Ω m² along b, 21.8 along a and 22.5 along c, with a harmonic mean of 21.3.", "The remaining notes are on the crystal's structure and ground state.", "The crystal lies 28 meV per atom above another structure of this formula, a measured one (COD 1538856) in space group P6_3/mmc."]}, "run_times": {"this_property": ["r²SCAN single point with band energies, 7 runs (12 atoms, 144 k-points): from 5 s (bands at 120 k-points) to 24 s (bands at 320 k-points) on 16 vCPUs, summing to 99 s.", "BoltzTraP2, band interpolation and Boltzmann transport, 4 runs (12 atoms, 8 bands): from 3 s (54 irreducible k-points) to 5 s (792 irreducible k-points) on 4 vCPUs (AMD EPYC), summing to 14 s.", "Together these used 27 vCPU-minutes."]}}